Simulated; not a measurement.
{"formula": "C12H14O7", "space_group": "P2_1", "property": "effective masses", "method": {"name": "r²SCAN+rVV10 without spin–orbit coupling or phonons, as the bare bands' conductivity masses, averaged over each edge's carriers at 300 K", "program": "The DFT code and BoltzTraP2 26.3.1"}, "notes": ["A carrier's mass is the harmonic mean over directions.", "The distance to the next band is the least at one k-point, among the states within 0.1 eV of the edge.", "A density-of-states mass gives the effective density of states at 300 K, and can lie under the conductivity mass where a band isn't parabolic.", "Values are capped at 50 mₑ. A heavier mass is only rough, and the interpolation's noise can make it far too light.", "Coordinates of k are in the reciprocal axes of the conventional cell.", "The remaining notes are on the crystal's structure and ground state.", "In a crystal of molecules, the gap in r²SCAN+rVV10 was typically 35 to 45% narrower than by G₀W₀ in our tests."], "values": {"electron_mass_mₑ": 30, "electron_masses_by_direction_mₑ": {"along a": 21, "along b": 30, "along c": "over 50"}, "electron_density_of_states_mass_mₑ": 19, "effective_density_of_conduction_states_at_300_K_per_cm3": 2.1e+21, "conduction_bottom_at": "zone-boundary point k = (0.5, 0, 0)", "distance_to_the_next_conduction_band_eV": 0.0, "hole_mass_mₑ": 20, "hole_masses_by_direction_mₑ": {"along a": 7.6, "along b": "over 50", "along c": "over 50"}, "hole_density_of_states_mass_mₑ": 16, "effective_density_of_valence_states_at_300_K_per_cm3": 1.6e+21, "valence_top_at": "zone-boundary point k = (0.5, 0, 0.5)", "distance_to_the_next_valence_band_eV": 0.0}, "structure": {"cell": {"a": 6.542, "b": 10.175, "c": 8.481, "beta": 89.8}, "sites": [["C", "2a", 0.0028, 0, 0.4715], ["C", "2a", 0.0245, 0.4809, 0.8549], ["C", "2a", 0.0949, 0.3729, 0.5898], ["C", "2a", 0.1067, 0.0629, 0.2132], ["C", "2a", 0.1213, 0.9843, 0.6281], ["C", "2a", 0.1343, 0.3757, 0.767], ["C", "2a", 0.2371, 0.1603, 0.1308], ["C", "2a", 0.2644, 0.8348, 0.8087], ["C", "2a", 0.3105, 0.3765, 0.5157], ["C", "2a", 0.3235, 0.5108, 0.434], ["C", "2a", 0.3304, 0.6099, 0.1849], ["C", "2a", 0.3647, 0.3829, 0.7845], ["H", "2a", 0.0085, 0.2866, 0.5554], ["H", "2a", 0.044, 0.4859, 0.9813], ["H", "2a", 0.0933, 0.2799, 0.8168], ["H", "2a", 0.1979, 0.2612, 0.1637], ["H", "2a", 0.1936, 0.8832, 0.9094], ["H", "2a", 0.2241, 0.1481, 0.0037], ["H", "2a", 0.2239, 0.688, 0.218], ["H", "2a", 0.2604, 0.7286, 0.8223], ["H", "2a", 0.3137, 0.5844, 0.0613], ["H", "2a", 0.3447, 0.2954, 0.4362], ["H", "2a", 0.3969, 0.1443, 0.1628], ["H", "2a", 0.4199, 0.8711, 0.7952], ["H", "2a", 0.4672, 0.5627, 0.4562], ["H", "2a", 0.4869, 0.6419, 0.2063], ["O", "2a", 0.1433, 0.0636, 0.3734], ["O", "2a", 0.1486, 0.8598, 0.6667], ["O", "2a", 0.1656, 0.5872, 0.504], ["O", "2a", 0.1838, 0.0778, 0.7018], ["O", "2a", 0.2908, 0.4925, 0.2731], ["O", "2a", 0.4565, 0.3739, 0.6419], ["O", "2a", 0.4615, 0.3919, 0.9043]], "relaxed_in": "r²SCAN+rVV10", "starting_structure": "a measured one from the Crystallography Open Database"}, "ground_state": {"method": "r²SCAN+rVV10", "program": "dft", "energy_above_hull_meV_per_atom": 261, "magnetic_order": "none"}, "notes_on_the_results": {"notes": ["Electrons, whose edge lies at the zone-boundary point k = (0.5, 0, 0): 20.8 mₑ along a, 29.5 along b and 58 along c, with a harmonic mean of 30.3. Their density-of-states mass, with all bands and valleys, is 19.0 mₑ. At the edge's own wavevector, the next band lies 0.04 eV higher. Among the states within 0.1 eV of the edge, that vertical distance falls to zero.", "The valence band comes within 0.02 eV of its top at the zone-boundary point k = (0.5, 0, 0) too.", "Holes, whose edge lies at the zone-boundary point k = (0.5, 0, 0.5): 7.60 mₑ along a, 61 along b and 690 along c, with a harmonic mean of 20.1. Their band comes within 0.02 eV of that edge at the zone-boundary point k = (0.5, 0, 0), where the gap counts as direct. Their density-of-states mass, with all bands and valleys, is 16.2 mₑ. At the edge's own wavevector, the next band lies 0.03 eV lower. Among the states within 0.1 eV of the edge, that vertical distance falls to zero.", "The remaining notes are on the crystal's structure and ground state.", "Its volume ends 6% smaller than in the measured structure from which it began. The calculation leaves out thermal and zero-point expansion."], "on_the_method": {"known_error": "We have no test on crystals of molecules or on bands as narrow as its electrons' and holes', whose masses depend strongly on the functional, and whose real carriers often hop as small polarons."}}, "run_times": {"this_property": ["r²SCAN+rVV10 single point with band energies, 5 runs (66 atoms, 24 k-points): from 11 s (bands at 2 k-points) to 2.9 min (bands at 320 k-points) on 16 vCPUs, summing to 6.2 min.", "BoltzTraP2, band interpolation and Boltzmann transport (66 atoms, 6 bands, 127 irreducible k-points): 3 s on 4 vCPUs (AMD EPYC).", "Together these used 1.7 vCPU-hours."]}}